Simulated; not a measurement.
{"formula": "LiI", "space_group": "Fm-3m", "property": "the elastic constants, and the bulk, shear and Young's moduli", "method": {"name": "small strains, starting from the crystal as relaxed in revPBE", "program": "our DFT code", "run_in": "revPBE", "as_run": ["Our DFT code strained the relaxed crystal, in revPBE."], "in_general": "The cell is strained slightly along each independent direction, its atoms are relaxed, and the elastic constants are read from the stresses, in the ground state's own method and magnetic order. The moduli are Hill's means for a dense polycrystal at 0 K. They say how a perfect crystal gives at first, and nothing of when it yields or breaks. Our DFT code, VASP or ABINIT gives the forces and stresses, and our own scripts fit the constants to them. Outside our DFT code they also relax the atoms, and they correct VASP's stress for its cutoff."}, "notes": ["Our DFT code strained the relaxed crystal, in revPBE."], "values": {"bulk_modulus_in_GPa": 17, "shear_modulus_in_GPa": 10, "Young's_modulus_in_GPa": 26}, "structure": {"cell": {"a": 6.127}, "sites": [["Li", "4a", 0, 0, 0], ["I", "4b", 0.5, 0.5, 0.5]], "relaxed_in": "revPBE", "starting_structure": "a measured one from the Crystallography Open Database"}, "notes_on_the_results": {"notes": ["Elastic constants in GPa (atoms relaxed under strains of about 1%): C₁₁ = 26.4, C₁₂ = 12.2, C₄₄ = 13.2.", "A polycrystal, by Hill's mean: bulk modulus 16.9 GPa, shear modulus 10.3 GPa, Young's modulus 25.6 GPa, Poisson's ratio 0.25."]}, "run_times": {"this_calculation": ["Our DFT code, revPBE relaxation in a fixed cell for the elastic constants, 2 runs (2 atoms, 7×7×7 k-mesh, 1 step): 1 to 2 s each on 4 vCPUs (Intel Xeon)."]}}